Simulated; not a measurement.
{"formula": "RbNa2Ge17", "space_group": "Fd-3m", "property": "plasma frequency and Fermi velocity", "method": {"name": "r²SCAN", "program": "The DFT code and BoltzTraP2 26.3.1", "known_error": "In our tests on 28 metals, its plasma frequencies missed the measured ones by 13% in the median and were mostly too high, most of all in the magnets Fe and FeSn, at 1.7 and 2.6 times the measured."}, "notes": ["BoltzTraP2 interpolated the bands from 1240 irreducible k-points. The sums over the Fermi surface are at 300 K, without spin–orbit coupling. The plasma frequency is Drude's, unscreened. All electrons are taken to have one mean free path λ, which isn't calculated. Correlations that make electrons heavier are left out."], "structure": {"origin_choice": 2, "cell": {"a": 15.536}, "sites": [["Rb", "8a", 0.125, 0.125, 0.125], ["Na", "16d", 0.5, 0.5, 0.5], ["Ge", "8b", 0.375, 0.375, 0.375], ["Ge", "32e", 0.2825, 0.2825, 0.2825], ["Ge", "96g", 0.0676, 0.0676, 0.8703]], "relaxed_in": "r²SCAN", "starting_structure": "a measured one from the Crystallography Open Database"}, "values": {"plasma_frequency_eV": 2.78, "rms_fermi_velocity_1e5_m_per_s": 5.12, "resistivity_times_mean_free_path_1e-16_ohm_m2": 34.5}, "ground_state": {"method": "r²SCAN", "program": "dft", "energy_above_hull_meV_per_atom": 11, "magnetic_order": "none"}, "notes_on_the_results": {"notes": ["On their own k-mesh, these sums have 0.27 states per eV and atom at the Fermi level.", "The remaining notes are on the crystal's structure and ground state.", "The ground state's Fermi level lies about 1.3 eV above a gap of about 0.4 eV, with 6 electrons between them for every 40 atoms."]}, "run_times": {"this_property": ["r²SCAN single point with band energies, 14 runs (40 atoms, 4×4×4 k-mesh): from 15 s (bands at 16 k-points) to 8.4 min (bands at 620 k-points) on 16 vCPUs, summing to 34 min.", "BoltzTraP2, band interpolation and Boltzmann transport, 7 runs (40 atoms, 8 bands): from 2 s (35 irreducible k-points) to 25 s (1,240 irreducible k-points) on 4 vCPUs (AMD EPYC), summing to 47 s.", "Together these used 9.2 vCPU-hours."]}}